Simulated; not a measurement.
{"material": "AlN with In on 8.33% of the cation sites, as a (0001) film at +3% biaxial strain", "series": ["AlN with 4 X on cation sites, in a cell of 48 formula units, as a film at +3% strain: the element X changes", "AlN with 4 In on cation sites, in a cell of 48 formula units, as a film: the strain changes", "AlN with n In on cation sites, in a cell of 48 formula units, as a film at +3% strain: the number n changes"], "method": "Plane-wave PAW DFT in our DFT code, with static nuclei, in a neutral periodic cell of 48 formula units, Al44In4N48. Structures were searched with the learned potential PET-MAD, which also proposed the steps, and relaxed on r²SCAN+rVV10's forces at the k-point (¼, ¼, ¼). Values in r²SCAN, PBEsol and LDA are each relaxed again in that functional, on its own lattice, and HSE06's are single points on the r²SCAN+rVV10 structures. Energies, gaps and charges are taken on four k-points that include Γ, after a search for lower electronic states, which also tries spin in the main method, and in the others if the gap is narrow. A gap is between the last filled and the first empty level there, a defect's included. The smooth cutoff is centred at 570 eV, or 510 eV in HSE06. The film is a bulk cell with no surfaces, whose plane is held at this strain from the same composition's stress-free wurtzite phase (positive is tensile). Its height is free. The cations are in one fixed quasi-random arrangement. Coordinations are Hoppe's effective ones, with their weighted bond lengths. The layered structure is the wurtzite's own cell, relaxed with each column's mean buckling held at zero, so it needn't be a minimum. Two cells' levels are lined up by the mean electrostatic potential at their N atoms. There is no vibrational, surface or interface energy.", "known_errors": ["The checks against measurements give mean differences, for r²SCAN+rVV10 unless another method is named. Our marks were set beforehand. A value's is in brackets, and changes between compositions or stresses have to be within 50% of their size, with 80% going the right way.", "The lattice constant a, against AlScN and GaScN films: 0.8% off on 13 values (mark 1%); the changes are 31% off; 9 of 9 go the right way. This met our marks.", "The ratio c/a, against AlScN, AlBN, GaScN and ZnMgO films: 0.9% off on 20 values (mark 1.5%); the changes are 33% off; 12 of 12 go the right way. This met our marks.", "The HSE06 gap, against AlScN, AlBN, AlYN and ZnMgO films: 12% off on 13 values (mark 10%); the changes are 39% off; 7 of 8 go the right way. This missed our marks.", "The dopant's share past which rock salt is lower than wurtzite, against where it first appears in films: 33% off on 4 values (mark 25%). This missed our marks. It's 49% against 35 to 40% in AlScN, 37% against 58% in ZnMgO, and 19% against 30% in AlCrN.", "Other dopants weren't checked, nor the effects of vacancies or strain.", "VASP's r²SCAN+rVV10 differs by 1% on 7 energies (of 339 meV per formula unit on average).", "In undoped crystals, on 33 energies (of 350 meV per formula unit on average), the differences from the RPA are 3% for r²SCAN+rVV10, 5% for r²SCAN, 9% for PBEsol, 6% for LDA and 4% for HSE06.", "A doped cell's stress-free phases are searched twice, the second time harder. So a lower form may remain.", "Another quasi-random arrangement of the dopants changed 36 energies between phases by 5% on average, and 27 meV per formula unit at most."], "energy_over_the_wurtzite_phase_meV_per_formula_unit": {"layered hexagonal (held flat)": {"r²SCAN+rVV10": 258.9, "r²SCAN": 266.7, "PBEsol": 229.7, "LDA": 232.7, "HSE06": 257.9, "methods_agree_on_the_sign": "yes"}}, "lowest_of_these": {"r²SCAN+rVV10": "wurtzite", "r²SCAN": "wurtzite", "PBEsol": "wurtzite", "LDA": "wurtzite", "HSE06": "wurtzite"}, "changes": {"from": "AlN with In on 8.33% of the cation sites, as a (0001) film at 0% biaxial strain", "the layered hexagonal (held flat) phase's energy over the wurtzite phase's, in meV per formula unit": {"r²SCAN+rVV10": -214.2, "r²SCAN": -209.9, "PBEsol": -206.9, "LDA": -216.4, "HSE06": -210.7, "methods_agree_on_the_sign": "yes"}, "the wurtzite phase's gap, in eV": {"r²SCAN+rVV10": -0.5, "r²SCAN": -0.49, "PBEsol": -0.48, "LDA": -0.49, "HSE06": -0.51, "methods_agree_on_the_sign": "yes"}, "the wurtzite phase's last filled and first empty levels, in eV": {"HSE06": [0.29, -0.22]}}, "phases": {"wurtzite": {"search": "PET-MAD relaxed 17 starts, of which 17 kept this phase, and r²SCAN+rVV10 refined 1.", "r²SCAN+rVV10": {"a_A": 3.232, "c_A": 4.942, "c_over_a": 1.529, "mean_u": 0.3899, "least_and_most_buckling_of_a_column_A": [0.43, 0.59], "volume_per_cation_site_A3": 22.36, "by_element": {"Al": {"coordination": 4.0, "bond_A": 1.923, "bader_charge_e": 2.49}, "In": {"coordination": 4.0, "bond_A": 2.138, "bader_charge_e": 1.56}, "N": {"coordination": 3.9, "bond_A": 1.931, "bader_charge_e": -2.42}}, "mean_stress_in_the_plane_GPa": 12.2}, "r²SCAN": {"a_A": 3.236, "c_A": 4.952}, "PBEsol": {"a_A": 3.241, "c_A": 4.947}, "LDA": {"a_A": 3.215, "c_A": 4.908}, "gap_eV": {"r²SCAN+rVV10": 3.51, "r²SCAN": 3.53, "PBEsol": 2.88, "LDA": 3.11, "HSE06": 4.28}}, "layered hexagonal (held flat)": {"r²SCAN+rVV10": {"a_A": 3.232, "c_A": 4.358, "c_over_a": 1.348, "mean_u": 0.5, "least_and_most_buckling_of_a_column_A": [0.0, 0.0], "volume_per_cation_site_A3": 19.72, "by_element": {"Al": {"coordination": 4.0, "bond_A": 1.893, "bader_charge_e": 2.52}, "In": {"coordination": 4.5, "bond_A": 2.103, "bader_charge_e": 1.66}, "N": {"coordination": 3.9, "bond_A": 1.903, "bader_charge_e": -2.45}}, "mean_stress_in_the_plane_GPa": -13.5}, "r²SCAN": {"a_A": 3.236, "c_A": 4.37}, "PBEsol": {"a_A": 3.241, "c_A": 4.367}, "LDA": {"a_A": 3.215, "c_A": 4.323}, "gap_eV": {"r²SCAN+rVV10": 3.35, "r²SCAN": 3.35, "PBEsol": 2.74, "LDA": 2.99, "HSE06": 4.1}, "last_filled_and_first_empty_levels'_shifts_from_the_wurtzite_phase_eV": {"HSE06": [0.94, 0.77]}}}, "r²SCAN+rVV10_structure_of_the_wurtzite_phase": {"cell_A": [[9.697, 0.0, 0.0], [0.0, 11.197, 0.0], [0.0, 0.0, 9.885]], "fractional_positions": {"Al": "0.9989 0.0017 0.0000; 0.1651 0.2501 0.9998; 0.0007 0.1664 0.2502; 0.1608 0.4153 0.2463; 0.9957 0.9997 0.5004; 0.1620 0.2511 0.5003; 0.9998 0.1667 0.7496; 0.1615 0.4173 0.7550; 0.9984 0.5006 0.0002; 0.1646 0.7497 0.0007; 0.0024 0.6670 0.2503; 0.1617 0.9160 0.2455; 0.9953 0.4987 0.5006; 0.1616 0.7522 0.5004; 0.0008 0.6661 0.7499; 0.1633 0.9164 0.7555; 0.3326 0.0003 0.0006; 0.5008 0.2473 0.0048; 0.3308 0.1697 0.2465; 0.5039 0.4109 0.2467; 0.5047 0.2462 0.4958; 0.3315 0.1640 0.7544; 0.3312 0.5012 0.0057; 0.4977 0.7518 0.9959; 0.3297 0.6735 0.2475; 0.5012 0.9190 0.2461; 0.5032 0.7525 0.5055; 0.3287 0.6714 0.7543; 0.5013 0.9173 0.7550; 0.6684 0.0003 0.9999; 0.8340 0.2492 0.9999; 0.6691 0.1643 0.2497; 0.8361 0.4121 0.2503; 0.6721 0.9981 0.5001; 0.8337 0.2486 0.4996; 0.6685 0.1620 0.7499; 0.8377 0.4155 0.7510; 0.6695 0.4972 0.0010; 0.8376 0.7523 0.9966; 0.8370 0.9197 0.2497; 0.6751 0.4989 0.5020; 0.8355 0.7509 0.5047; 0.6705 0.6692 0.7507; 0.8350 0.9175 0.7507", "In": "0.3322 0.9999 0.4956; 0.4999 0.4142 0.7490; 0.3309 0.5018 0.4895; 0.6672 0.6681 0.2465", "N": "0.9997 0.0033 0.1922; 0.1643 0.2502 0.1915; 0.9990 0.1646 0.4448; 0.1465 0.4095 0.4368; 0.0003 0.0010 0.6948; 0.1669 0.2506 0.6956; 0.9998 0.1669 0.9427; 0.1651 0.4167 0.9486; 0.9973 0.5013 0.1926; 0.1641 0.7500 0.1922; 0.9984 0.6645 0.4453; 0.1474 0.9107 0.4369; 0.9997 0.4996 0.6947; 0.1642 0.7529 0.6948; 0.0008 0.6657 0.9423; 0.1645 0.9165 0.9485; 0.3312 0.0017 0.1970; 0.5012 0.2449 0.1960; 0.3312 0.1844 0.4374; 0.5193 0.4096 0.4416; 0.3311 0.9975 0.7129; 0.4997 0.2306 0.6879; 0.3330 0.1679 0.9476; 0.4987 0.4155 0.9651; 0.3324 0.5012 0.2021; 0.4850 0.7591 0.1852; 0.3336 0.6879 0.4391; 0.5183 0.9106 0.4380; 0.3155 0.5093 0.7054; 0.4990 0.7509 0.6998; 0.3312 0.6675 0.9468; 0.5013 0.9187 0.9466; 0.6692 0.9996 0.1923; 0.8352 0.2474 0.1938; 0.6702 0.1628 0.4429; 0.8346 0.4141 0.4436; 0.6684 0.9971 0.6945; 0.8329 0.2491 0.6939; 0.6671 0.1667 0.9439; 0.8347 0.4148 0.9435; 0.6707 0.4842 0.1905; 0.8508 0.7594 0.1878; 0.6684 0.6662 0.4630; 0.8343 0.9153 0.4441; 0.6838 0.5066 0.6934; 0.8367 0.7525 0.6978; 0.6678 0.6666 0.9471; 0.8341 0.9184 0.9429"}}, "run_times": ["one phase's search with PET-MAD, and its r²SCAN+rVV10 relaxations in our DFT code (96 atoms): 124 s on 4 vCPUs (AMD EPYC).", "one phase's search with PET-MAD, and its r²SCAN+rVV10 relaxations in our DFT code (96 atoms): 125 s on 8 vCPUs (AMD EPYC).", "one phase's r²SCAN+rVV10 relaxations in our DFT code as a clamped film, with starts and steps from PET-MAD (96 atoms): 120 s on 8 vCPUs (AMD EPYC).", "one route's r²SCAN+rVV10 relaxations and elastic bands in our DFT code, with starts and steps from PET-MAD (96 atoms): 478 s on 8 vCPUs (AMD EPYC).", "r²SCAN+rVV10 single points in our DFT code, with a search for lower electronic states and Bader charges (96 atoms): 883 s on 8 vCPUs (Intel Xeon).", "the phases, bands and saddle relaxed again in r²SCAN, in our DFT code, with steps from PET-MAD (96 atoms): 523 s on 8 vCPUs (Intel Xeon).", "r²SCAN single points in our DFT code, with a search for lower electronic states (96 atoms): 75 s on 8 vCPUs (Intel Xeon).", "the phases, bands and saddle relaxed again in PBEsol, in our DFT code, with steps from PET-MAD (96 atoms): 294 s on 8 vCPUs (Intel Xeon).", "PBEsol single points in our DFT code, with a search for lower electronic states (96 atoms): 99 s on 8 vCPUs (Intel Xeon).", "the phases, bands and saddle relaxed again in LDA, in our DFT code, with steps from PET-MAD (96 atoms): 531 s on 8 vCPUs (Intel Xeon).", "LDA single points in our DFT code, with a search for lower electronic states (96 atoms): 73 s on 8 vCPUs (Intel Xeon).", "HSE06 single points in our DFT code, with a search for lower electronic states (96 atoms): 884 s on 16 vCPUs (Intel Xeon)."]}